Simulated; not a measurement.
{"formula": "Li2Sr3", "space_group": "P4_2/mnm", "property": "surface energy and work function", "of": {"face": "(1 0 1)", "termination": "Li, with Sr at 0.94 Å beneath it as cut"}, "method": {"name": "r²SCAN on a slab", "program": "dft", "known_error": "In our r²SCAN tests, work functions were 0.2 eV too low on average and up to 0.7 (37 faces of 16 crystals), and five elements' mean surface energies within 21% of measurement; compounds' are untested."}, "notes": ["The surface stress is rough: in our test on one face of a metal, it went from 0.8 to 1.9 N/m with the mesh and the thickness.", "The cut breaks 12.3 Li–Sr (3.66 to 4.00 Å), 10.8 Sr–Sr (4.15 to 4.48 Å) and 3.1 Li–Li (3.20 Å) bonds per nm², for the two new faces together.", "The slab is bare and stoichiometric. A learned potential (PET-OMat) chose its cut and starting positions, from which r²SCAN relaxed it. A reconstruction may have been missed, and no other thickness was tried."], "structure": {"cell": {"a": 9.83, "c": 8.804}, "sites": [["Li", "8j", 0.1137, 0.1137, 0.1818], ["Sr", "4d", 0, 0.5, 0.25], ["Sr", "4f", 0.3506, 0.3506, 0], ["Sr", "4g", 0.2105, 0.7895, 0]], "relaxed_in": "r²SCAN", "starting_structure": "a measured one from the Crystallography Open Database", "slab": {"atoms": 40, "thickness_A": 13.1, "surface_cell": {"a": 9.83, "b": 13.2, "gamma": 90.0}}}, "values": {"surface_energy_J_per_m2": 0.4, "work_function_eV": 2.74, "tensile_surface_stress_averaged_over_directions_N_per_m": 0.0, "outer_atoms_move_out_from_slab_middle_A": {"Li": -0.17}}, "ground_state": {"method": "r²SCAN", "program": "dft", "energy_above_hull_meV_per_atom": 0, "magnetic_order": "none"}, "notes_on_the_results": {"notes": ["Another cut of this face gives 0.42 J/m²."]}, "run_times": {"this_property": ["The learned potential PET-OMat, first guess at the structure, which DFT may not use (20 atoms): 9 s on 4 vCPUs (Intel Xeon).", "The learned potential PET-OMat, screening and relaxations of candidate slabs, 3 runs (at most 112 atoms): from 45 s (1 face) to 3.4 min (14 faces) on 16 vCPUs, summing to 5.5 min.", "r²SCAN relaxation in a fixed cell, 7 runs (cell with vacuum): from 83 s (40 atoms, 16 k-points, 4 steps) to 4.2 min (80 atoms, 8 k-points, 4 steps) on 16 vCPUs (Intel Xeon), summing to 18 min.", "r²SCAN single point, 12 runs: from 34 s (20 atoms, 294 k-points) to 3.8 min (80 atoms, 18 k-points, cell with vacuum) on 16 vCPUs (Intel Xeon), summing to 21 min.", "Together these used 12 vCPU-hours.", "These runs were for 7 cuts of its faces together."]}}